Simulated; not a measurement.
{"case": "Cl as an interstitial at the interface of In₀.₅Al₀.₅As on InP(001)", "method": "The results below are calculated by density functional theory, and not measured. Each follows the name of its functional. The learned potential PET-MAD relaxed 130 starting structures. From its lowest, the roomiest holes, forms found in other regions and displacements of the best, r²SCAN in our DFT code (PAW, 500 eV, Gaussian smearing of 0.1 eV) relaxed 41 to 0.02 eV/Å on a shifted 3×3 k-mesh, and gave the listed sites' values on 7×7. The cell keeps the clean superlattice's size. HSE06, also in our DFT code, ran on the whole cell at r²SCAN's structures. Its value is its difference from r²SCAN on 2×2, added to r²SCAN's. Taking that on 2×2 with another shift instead moves the energies and shifts that are given by up to 0.01 eV. Band edges are the bulk crystal's in the same functional, placed in the cell by the potential at its atoms. A site has spin only where a moment is given, but HSE06 also allows it on the others that have no wide gap. Nothing has spin–orbit coupling.", "check_against_measurements": "Eight partition energies, of B, P and As between Si or Ge and SiGe and of Be and Zn at junctions on GaAs and InP, were compared with values worked out from measured concentrations, after scaling to the measured alloy where that differed. r²SCAN had the preferred side right in all eight and missed them by 0.05 eV (root mean square), and HSE06 by 0.07 eV, against 0.12 eV for guessing no preference. Arsenic was tested only against Ge, and the values on Si are means over two ordered alloys, of which that with 25% Ge gave P no preference. No measurement tested the segregation energies to the interface itself, the shifts, the offsets, any interstitial, any other dopant or host, or any other sort of junction.", "numerical_checks": "In 13 cases at such junctions, r²SCAN single points in VASP came within 0.02 eV of our DFT code's for one segregation energy each and any shift, and a finer k-mesh moved those by up to 0.02 eV. A longer search found no lower site for that energy. In eight more, with Li, Na, Cu, Br, Tl, Pb, Sc and Cd, r²SCAN in VASP came within 0.03 eV.", "limits": "This is one ordered interface at 0 K, with one dopant atom in each cell. It has no steps, dislocations, vacancies, clusters or second phases, which can dominate a real sample, and nothing tests whether so much of the dopant would dissolve.", "interface": "Calculated figures here are r²SCAN's, unless another method is named. The cell is a coherent (001) superlattice of 28 Å of InP and 31 Å of In₀.₅Al₀.₅As, in the zinc-blende structure, at r²SCAN's lattice constant of InP (a = 5.907 Å). The In₀.₅Al₀.₅As is stretched by 0.4% in the plane. The In₀.₅Al₀.₅As is an ordered stand-in for the random alloy, in which every As has two In and two Al neighbours. Its cations have the CuAu order, along an axis in the interface's plane. At both interfaces the InP ends in In, which bonds to As. The atoms and the period were relaxed in r²SCAN from the ideal lattice's sites. No intermixed or stepped interface was tried, and there are no dislocations.", "definitions": "The segregation energy is that of the cell with Cl on the lowest site found at the interface, less that with it on the lowest found in one side's interior, both as an interstitial. It is negative where the dopant prefers the interface, which reaches from about 3.0 Å under the boundary to 3.0 Å over it. The boundary is the height at which InP, below, meets In₀.₅Al₀.₅As. The energies in sites count from that lowest site at the interface. Every cell is neutral and has one dopant, so in an interior too the dopants form a sheet. Its carriers can pass to the other side, 1 to 2 nm away, so that reference isn't a bulk crystal's at a set Fermi level. The shift is the rise that the dopant gives to the bands of In₀.₅Al₀.₅As against those of InP, from the electrostatic potential at each side's deep atoms, followed along its slope to the boundary. Only one of the cell's two interfaces is doped. An offset is the edge of In₀.₅Al₀.₅As less that of InP. It wasn't tried in place of In, P, As or Al, where it may lie lower.", "warnings": ["There is no value at a lower density, so how far the results are from a lone dopant's is untested.", "Some of these results are doubtful; see the notes after them."], "dopant_density_in_1e14_per_cm2": 1.43, "segregation_energy_eV": {"from the interior of InP": {"r2SCAN": null, "HSE06": null}, "from the interior of In₀.₅Al₀.₅As": {"r2SCAN": 0.09, "HSE06": 0.1}}, "band_offset_shift_eV": {"r2SCAN": -0.06, "HSE06": -0.06}, "lowest_site_at_the_interface": {"relaxed_in": "r2SCAN", "place": "the interface", "sort": "as an interstitial", "height_over_the_boundary_A": 2.1, "neighbours": "1 Al at 2.14 Å", "largest_move_of_another_atom_A": 1.3, "moment_muB": {"r2SCAN": 1.0}}, "partition_energy_eV": {"inside In₀.₅Al₀.₅As less inside InP": {"r2SCAN": null, "HSE06": null}}, "band_offsets_eV": {"r2SCAN": {"clean": {"valence": 0.15, "conduction": 0.27}, "doped": {"valence": 0.09, "conduction": 0.21}}, "HSE06": {"clean": {"valence": 0.19, "conduction": 0.25}, "doped": {"valence": 0.13, "conduction": 0.19}}}, "sites": [{"relaxed_in": "r2SCAN", "place": "the interior of InP", "sort": "as an interstitial", "height_over_the_boundary_A": -15.8, "neighbours": "2 In at 2.43 to 2.89 Å and 1 P at 2.69 Å", "largest_move_of_another_atom_A": 1.1, "moment_muB": {"r2SCAN": 1.0}, "counts_as_the_interface": false, "energy_eV": {"r2SCAN": 0.73, "HSE06": 0.75}}, {"relaxed_in": "r2SCAN", "place": "the interior of InP", "sort": "as an interstitial", "height_over_the_boundary_A": -14.2, "neighbours": "1 P at 2.16 Å and 1 In at 2.67 Å", "largest_move_of_another_atom_A": 1.1, "counts_as_the_interface": false, "energy_eV": {"r2SCAN": 0.81}}, {"relaxed_in": "r2SCAN", "place": "the interface", "sort": "as an interstitial", "height_over_the_boundary_A": -2.3, "neighbours": "1 P at 2.15 Å and 1 In at 2.71 Å", "largest_move_of_another_atom_A": 1.1, "counts_as_the_interface": true, "energy_eV": {"r2SCAN": 0.73}, "band_offset_shift_eV": {"r2SCAN": null}}, {"relaxed_in": "r2SCAN", "place": "the interface", "sort": "as an interstitial", "height_over_the_boundary_A": 2.1, "neighbours": "1 Al at 2.14 Å", "largest_move_of_another_atom_A": 1.3, "moment_muB": {"r2SCAN": 1.0}, "counts_as_the_interface": true, "energy_eV": {"r2SCAN": 0.0, "HSE06": 0.0}, "band_offset_shift_eV": {"r2SCAN": -0.06, "HSE06": -0.06}}, {"relaxed_in": "r2SCAN", "place": "the interface", "sort": "as an interstitial", "height_over_the_boundary_A": 2.4, "neighbours": "1 Al at 2.14 Å", "largest_move_of_another_atom_A": 1.2, "moment_muB": {"r2SCAN": 1.0}, "counts_as_the_interface": true, "energy_eV": {"r2SCAN": 0.08, "HSE06": null}, "band_offset_shift_eV": {"r2SCAN": 0.06, "HSE06": 0.06}}, {"relaxed_in": "r2SCAN", "place": "the interface", "sort": "as an interstitial", "height_over_the_boundary_A": 3.7, "neighbours": "2 Al at 2.37 to 2.40 Å and 2 In at 2.75 to 2.76 Å", "counts_as_the_interface": true, "energy_eV": {"r2SCAN": 0.58}, "band_offset_shift_eV": {"r2SCAN": null}}, {"relaxed_in": "r2SCAN", "place": "the interior of In₀.₅Al₀.₅As", "sort": "as an interstitial", "height_over_the_boundary_A": 13.8, "neighbours": "1 Al at 2.14 Å", "largest_move_of_another_atom_A": 1.2, "moment_muB": {"r2SCAN": 1.0}, "counts_as_the_interface": false, "energy_eV": {"r2SCAN": -0.09, "HSE06": -0.1}}, {"relaxed_in": "r2SCAN", "place": "the interior of In₀.₅Al₀.₅As", "sort": "as an interstitial", "height_over_the_boundary_A": 14.1, "neighbours": "1 Al at 2.14 Å", "largest_move_of_another_atom_A": 1.2, "moment_muB": {"r2SCAN": 1.0}, "counts_as_the_interface": false, "energy_eV": {"r2SCAN": -0.09}}], "change_in_an_electrons_potential_energy": {"about": "In r²SCAN, with the dopant on that lowest site: the median over the other atoms in slices of 4 Å, against the deep atoms of InP.", "height_over_the_boundary_A": [-26, -22, -19, -14, -10, -6, -2, 2, 6, 10, 14, 18, 22, 26, 29], "eV": [-0.01, -0.01, 0.0, 0.0, 0.0, 0.0, -0.02, -0.08, -0.05, -0.04, -0.03, -0.03, -0.03, -0.02, -0.02]}, "why_null": ["For r²SCAN's segregation energy from InP, HSE06's segregation energy from InP, r²SCAN's partition energy and HSE06's partition energy: the low forms of this sort in the interior of InP all bond across the cell, and the site that is left lies so far above them that it may not be a lone dopant's lowest.", "For a shift in sites: the doped cell has a partly filled band or bent bands, so that the shift depends on where it's read.", "For an energy in sites: HSE06's two k-meshes disagree, giving +0.06 and +0.27 eV."], "structures": {"about": "Cartesian positions in Å, both relaxed in r²SCAN. The doped one has the lowest site at the interface, and began from PET-MAD's relaxed structure. Atoms count from 1.", "cell": [[8.3534, 0.0, 0.0], [0.0, 8.3534, 0.0], [0.0, 0.0, 59.0332]], "boundary_z": 28.12, "clean": ["In 0.000 0.000 0.766", "In 4.176 4.177 0.767", "In 4.176 0.000 0.718", "In 0.000 4.177 0.719", "P 2.099 0.019 2.221", "P 6.276 4.196 2.221", "P 6.253 -0.020 2.221", "P 2.077 4.157 2.221", "In 2.088 2.088 3.719", "In 6.265 6.265 3.718", "In 2.088 6.265 3.680", "In 6.264 2.088 3.680", "P 4.185 2.090 5.176", "P 0.009 6.267 5.176", "P 4.167 6.262 5.176", "P -0.010 2.085 5.176", "In 0.000 -0.001 6.655", "In 4.176 4.176 6.655", "In 4.176 -0.001 6.650", "In 0.000 4.176 6.650", "P 2.089 0.001 8.129", "P 6.266 4.178 8.129", "P 6.264 -0.003 8.129", "P 2.087 4.174 8.129", "In 2.088 2.087 9.608", "In 6.265 6.264 9.608", "In 2.088 6.264 9.604", "In 6.265 2.088 9.604", "P 4.177 2.088 11.083", "P 0.001 6.264 11.083", "P 4.176 6.264 11.083", "P -0.001 2.087 11.083", "In 0.000 -0.001 12.560", "In 4.176 4.176 12.560", "In 4.176 -0.001 12.559", "In 0.000 4.176 12.560", "P 2.088 -0.001 14.036", "P 6.265 4.176 14.036", "P 6.265 -0.001 14.036", "P 2.088 4.176 14.036", "In 2.088 2.087 15.513", "In 6.265 6.264 15.513", "In 2.088 6.264 15.513", "In 6.265 2.087 15.513", "P 4.176 2.086 16.990", "P -0.001 6.263 16.990", "P 4.177 6.265 16.990", "P 0.000 2.088 16.990", "In 0.000 -0.001 18.464", "In 4.176 4.176 18.464", "In 4.176 -0.001 18.468", "In 0.000 4.176 18.468", "P 2.086 -0.002 19.943", "P 6.263 4.175 19.943", "P 6.267 0.000 19.943", "P 2.090 4.177 19.943", "In 2.088 2.088 21.418", "In 6.264 6.264 21.417", "In 2.088 6.264 21.422", "In 6.265 2.088 21.422", "P 4.174 2.079 22.897", "P -0.003 6.255 22.897", "P 4.179 6.274 22.897", "P 0.002 2.097 22.897", "In -0.001 0.000 24.354", "In 4.176 4.176 24.354", "In 4.176 0.000 24.392", "In -0.001 4.176 24.392", "P 2.068 -0.012 25.852", "P 6.245 4.165 25.852", "P 6.284 0.011 25.852", "P 2.107 4.188 25.852", "In 2.088 2.088 27.306", "In 6.265 6.265 27.306", "In 2.088 6.265 27.354", "In 6.265 2.089 27.354", "As 4.153 1.977 28.913", "As -0.024 6.154 28.913", "As 4.200 6.378 28.913", "As 0.023 2.201 28.913", "In -0.002 0.001 30.344", "In 4.175 4.177 30.344", "Al 4.175 0.001 30.388", "Al -0.001 4.178 30.387", "As 2.166 -0.110 31.831", "As 6.343 4.067 31.831", "As 6.185 0.112 31.831", "As 2.008 4.288 31.831", "In 2.087 2.089 33.275", "In 6.264 6.266 33.275", "Al 2.087 6.266 33.315", "Al 6.264 2.090 33.315", "As 4.255 1.998 34.761", "As 0.078 6.175 34.761", "As 4.096 6.358 34.762", "As -0.080 2.182 34.761", "In -0.001 0.002 36.224", "In 4.175 4.178 36.224", "Al 4.176 0.001 36.229", "Al -0.001 4.178 36.229", "As 2.175 -0.090 37.692", "As 6.352 4.086 37.692", "As 6.176 0.093 37.692", "As 1.999 4.270 37.692", "In 2.087 2.089 39.155", "In 6.264 6.266 39.155", "Al 2.087 6.266 39.159", "Al 6.264 2.089 39.159", "As 4.264 2.000 40.622", "As 0.087 6.177 40.622", "As 4.087 6.356 40.622", "As -0.089 2.179 40.622", "In -0.001 0.001 42.087", "In 4.175 4.178 42.088", "Al 4.176 0.002 42.088", "Al -0.001 4.178 42.088", "As 2.177 -0.088 43.553", "As 6.353 4.088 43.553", "As 6.175 0.091 43.553", "As 1.998 4.267 43.553", "In 2.087 2.090 45.018", "In 6.264 6.266 45.018", "Al 2.087 6.266 45.018", "Al 6.264 2.089 45.018", "As 4.265 2.001 46.483", "As 0.089 6.177 46.483", "As 4.086 6.354 46.484", "As -0.090 2.177 46.484", "In -0.001 0.000 47.951", "In 4.176 4.177 47.951", "Al 4.176 0.001 47.947", "Al -0.001 4.177 47.947", "As 2.179 -0.087 49.414", "As 6.356 4.089 49.414", "As 6.173 0.089 49.414", "As 1.996 4.266 49.414", "In 2.088 2.089 50.882", "In 6.264 6.266 50.881", "Al 2.088 6.266 50.877", "Al 6.264 2.089 50.877", "As 4.268 2.009 52.344", "As 0.091 6.186 52.344", "As 4.085 6.345 52.344", "As -0.092 2.168 52.344", "In 0.000 0.000 53.831", "In 4.176 4.177 53.831", "Al 4.176 0.000 53.791", "Al -0.001 4.177 53.791", "As 2.198 -0.079 55.275", "As 6.375 4.098 55.275", "As 6.154 0.079 55.275", "As 1.977 4.256 55.275", "In 2.088 2.089 56.762", "In 6.265 6.265 56.762", "Al 2.088 6.265 56.719", "Al 6.265 2.088 56.719", "As 4.288 2.112 58.193", "As 0.112 6.289 58.193", "As 4.064 6.241 58.193", "As -0.112 2.065 58.193"], "doped": ["In -0.004 -0.058 0.796", "In 4.172 4.119 0.796", "In 4.173 -0.057 0.747", "In -0.004 4.119 0.746", "P 2.097 -0.023 2.242", "P 6.274 4.154 2.242", "P 6.250 -0.062 2.243", "P 2.073 4.115 2.243", "In 2.088 2.049 3.734", "In 6.265 6.225 3.735", "In 2.089 6.226 3.695", "In 6.266 2.049 3.695", "P 4.187 2.067 5.183", "P 0.011 6.243 5.185", "P 4.168 6.238 5.184", "P -0.009 2.062 5.185", "In 0.005 -0.021 6.658", "In 4.181 4.155 6.657", "In 4.182 -0.021 6.651", "In 0.005 4.155 6.653", "P 2.096 -0.004 8.124", "P 6.271 4.172 8.125", "P 6.269 -0.008 8.124", "P 2.093 4.167 8.125", "In 2.099 2.084 9.598", "In 6.273 6.262 9.596", "In 2.099 6.262 9.591", "In 6.274 2.084 9.594", "P 4.188 2.099 11.068", "P 0.011 6.279 11.060", "P 4.186 6.277 11.065", "P 0.009 2.099 11.065", "In 0.014 0.013 12.535", "In 4.191 4.192 12.536", "In 4.191 0.013 12.540", "In 0.014 4.194 12.529", "P 2.101 0.027 14.008", "P 6.283 4.209 14.002", "P 6.282 0.027 14.008", "P 2.100 4.210 14.001", "In 2.101 2.125 15.469", "In 6.286 6.295 15.480", "In 2.104 6.295 15.480", "In 6.291 2.124 15.470", "P 4.196 2.146 16.925", "P 0.019 6.307 16.958", "P 4.196 6.310 16.946", "P 0.020 2.138 16.949", "In 0.024 0.052 18.419", "In 4.201 4.221 18.415", "In 4.198 0.066 18.391", "In 0.024 4.222 18.435", "P 2.126 0.076 19.872", "P 6.280 4.231 19.899", "P 6.275 0.083 19.869", "P 2.123 4.230 19.898", "In 2.123 2.143 21.377", "In 6.263 6.351 21.328", "In 2.153 6.343 21.335", "In 6.284 2.146 21.381", "P 4.202 2.137 22.873", "P 0.029 6.412 22.732", "P 4.213 6.337 22.851", "P 0.029 2.179 22.840", "In 0.043 0.071 24.290", "In 4.206 4.243 24.330", "In 4.210 0.054 24.362", "In 0.015 4.357 24.194", "P 2.094 0.033 25.824", "P 6.351 4.249 25.733", "P 6.339 0.009 25.809", "P 2.048 4.329 25.706", "In 2.053 2.205 27.149", "In 6.309 6.272 27.306", "In 2.097 6.305 27.350", "In 6.489 2.115 27.222", "As 4.291 3.112 28.092", "As -0.001 6.039 28.936", "As 4.219 6.637 28.907", "As 0.118 2.079 28.959", "In 0.019 -0.157 30.413", "In 4.187 4.443 30.384", "Al 4.100 -0.356 30.893", "Al 0.013 4.062 30.442", "As 1.992 -0.454 32.156", "As 6.321 3.903 31.858", "As 6.252 -0.115 32.013", "As 2.003 4.147 31.923", "In 2.059 1.903 33.349", "In 6.273 6.021 33.430", "Al 1.960 5.961 33.584", "Al 6.227 1.928 33.404", "As 4.221 1.819 34.849", "As -0.012 5.937 35.017", "As 4.067 6.148 34.884", "As -0.115 2.033 34.855", "In -0.046 -0.145 36.333", "In 4.145 3.977 36.349", "Al 4.144 -0.184 36.324", "Al -0.061 3.945 36.427", "As 2.141 -0.262 37.786", "As 6.289 3.882 37.854", "As 6.133 -0.075 37.802", "As 1.974 4.075 37.826", "In 2.062 1.898 39.278", "In 6.228 6.097 39.262", "Al 2.055 6.096 39.260", "Al 6.216 1.895 39.303", "As 4.223 1.825 40.756", "As 0.055 6.015 40.721", "As 4.052 6.198 40.726", "As -0.119 2.006 40.735", "In -0.031 -0.167 42.195", "In 4.143 4.023 42.189", "Al 4.142 -0.169 42.206", "Al -0.030 4.018 42.184", "As 2.143 -0.242 43.659", "As 6.325 3.942 43.644", "As 6.147 -0.062 43.656", "As 1.966 4.121 43.649", "In 2.060 1.945 45.109", "In 6.239 6.116 45.113", "Al 2.059 6.118 45.116", "Al 6.239 1.946 45.107", "As 4.240 1.871 46.566", "As 0.062 6.044 46.574", "As 4.061 6.220 46.571", "As -0.116 2.047 46.568", "In -0.024 -0.127 48.030", "In 4.153 4.047 48.032", "Al 4.155 -0.126 48.024", "Al -0.023 4.049 48.029", "As 2.158 -0.201 49.485", "As 6.334 3.974 49.488", "As 6.151 -0.025 49.487", "As 1.975 4.150 49.489", "In 2.070 1.976 50.950", "In 6.246 6.154 50.949", "Al 2.070 6.156 50.943", "Al 6.247 1.978 50.945", "As 4.251 1.913 52.405", "As 0.074 6.090 52.404", "As 4.067 6.248 52.405", "As -0.109 2.070 52.406", "In -0.015 -0.094 53.887", "In 4.162 4.083 53.886", "Al 4.163 -0.093 53.845", "Al -0.014 4.085 53.844", "As 2.186 -0.157 55.322", "As 6.363 4.019 55.322", "As 6.141 -0.001 55.324", "As 1.964 4.176 55.323", "In 2.079 2.012 56.804", "In 6.255 6.188 56.805", "Al 2.079 6.190 56.759", "Al 6.255 2.013 56.759", "As 4.280 2.052 58.228", "As 0.104 6.229 58.227", "As 4.055 6.180 58.229", "As -0.122 2.003 58.228", "Cl 3.492 1.605 30.287"]}, "notes_on_the_results": {"warnings": ["In r²SCAN a site at the interface is only 0.08 eV over the interface's lowest and gives a shift of +0.06 eV, so the shift hangs on which is taken.", "A form of the main sites' sort that r²SCAN puts up to 1.0 eV lower was set aside, in which an atom beside Cl bonds to one beside its copy in the next cell. Where such forms were tried in a wider cell of bulk-like Si, they didn't survive.", "The lowest site is interstitial or distorted, so its shift may be mostly its own dipole's, which a like site that points the other way would reverse."]}, "run_times": ["r²SCAN relaxation in our DFT code, 43 runs (160 to 161 atoms): 196 to 975 s each on 16 vCPUs (AMD EPYC, Intel Xeon).", "search of the dopant's sites with the learned potential PET-MAD (160 atoms): 236 s on 16 vCPUs (Intel Xeon).", "r²SCAN relaxation in our DFT code, 9 runs (161 atoms): 381 to 1,455 s each on 32 vCPUs (AMD EPYC).", "r²SCAN single point in our DFT code, 5 runs (161 atoms): 600 to 903 s each on 60 vCPUs (Intel Xeon).", "r²SCAN single point in our DFT code, 9 runs (160 to 161 atoms): 196 to 428 s each on 32 vCPUs (AMD EPYC).", "HSE06 single point in our DFT code, 2 runs (160 atoms): 152 to 168 s each on 32 vCPUs (AMD EPYC).", "HSE06 single point in our DFT code, 8 runs (161 atoms): 188 to 399 s each on 60 vCPUs (AMD EPYC, Intel Xeon).", "r²SCAN single point in our DFT code, 10 runs (160 to 161 atoms): 86 to 203 s each on 16 vCPUs (AMD EPYC).", "HSE06 single point in our DFT code, 3 runs (160 to 161 atoms): 10,493 to 13,469 s each on 60 vCPUs (Intel Xeon).", "r²SCAN band edges of a bulk crystal in our DFT code, 4 runs (2 to 8 atoms): 5 to 17 s each on 16 vCPUs (AMD EPYC).", "HSE06 band edges of a bulk crystal in our DFT code, 2 runs (2 to 8 atoms): 9 to 32 s each on 16 vCPUs (AMD EPYC)."]}